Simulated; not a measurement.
{"formula": "Mg5GaSn6", "space_group": "Cmmm", "property": "optical response and colour of a metal", "method": {"name": "r²SCAN", "program": "dft", "known_error": "In our tests on 21 metals, its reflectance near 633 nm missed the measured one by 4 percentage points in the median, but by 19 to 28 in copper, TiN and AuAl₂, and in an earlier test by 38 in VN."}, "notes": ["The spectrum is that of independent particles, without local fields or spin–orbit coupling. The free electrons' damping isn't calculated, but taken as 0.1 eV. The transitions between bands are smeared by 0.1 eV, and their lifetimes, which would smooth peaks and dips, are left out.", "A reflectance is a flat surface's at normal incidence, and the colour is that of its mirror reflection in daylight. They and ε are means over polarisations. The film is free-standing and has that mean ε, and the sunlight is AM1.5G. The sphere is far smaller than the wavelength, and a value for a range is a mean over photon energy. The dip is the lowest clear local minimum from 390 to 750 nm, and its place is only rough.", "The lowest plasmon is taken as the first energy at which ε₁ rises through zero with an ε₂ under 2, or under 5 if that zero is sharp. The strongest peak of energy loss can lie far higher. Over 8 eV ε₁ often grazes zero, so the plasmon can be many eV wide, and another zero could have counted. Its energy hasn't been tested against measurement.", "The remaining notes are on the crystal's structure and ground state.", "r²SCAN puts grey tin, the reference for Sn, about 0.1 eV per atom too far below white tin, the metal (against the real difference in Mehl et al., arXiv:2010.07168). So a metal's formation energy can be about 0.1 eV too high for each Sn atom, as our fit to measured intermetallics also finds, with a wide scatter. That changes its energy above the hull only where elemental Sn is a competing phase."], "structure": {"cell": {"a": 4.666, "b": 13.868, "c": 8.669}, "sites": [["Mg", "2a", 0, 0, 0], ["Mg", "4i", 0, 0.3321, 0], ["Mg", "4j", 0, 0.3394, 0.5], ["Ga", "2d", 0, 0, 0.5], ["Sn", "4l", 0, 0.5, 0.244], ["Sn", "8n", 0, 0.1668, 0.2495]], "relaxed_in": "r²SCAN", "starting_structure": "a calculated one from the Alexandria database"}, "values": {"unscreened_plasma_energy_of_free_electrons_eV": 7.75, "least_unscreened_plasma_energy_over_polarisations_eV": 6.15, "polarisation_of_plasmon_and_onset": "along b", "lowest_plasmon_eV": 12.97, "interband_onset_eV": null, "reflectance_percent": {"450 nm": 78, "550 nm": 79, "633 nm": 78, "650 nm": 78}, "permittivity_at_633_nm": {"ε1": -23, "ε2": 24}, "dip_in_reflectance": {"wavelength_nm": 400, "reflectance_percent": 77}, "interband_ε2": {"0.5 eV": 133, "0.75 eV": 71, "1 eV": 37, "1.25 eV": 29, "1.5 eV": 25, "2 eV": 23, "3 eV": 13, "5 eV": 2.2}, "plasmonic_quality_−ε1/ε2_at_633_nm": 0.95, "colour_CIELAB": {"L*": 91, "a*": 0, "b*": 1, "C*": 1}, "sunlight_absorbed_by_an_opaque_piece_percent": 18, "daylight_through_a_10_nm_film_percent": 15, "width_of_hyperbolic_range_eV": 0.0, "absorption_of_a_small_sphere_in_water_um2_per_um3": {"400 to 700 nm": 7.3, "700 to 1350 nm": 2.2}, "mean_interband_ε2_from_800_to_2500_nm": 51}, "ground_state": {"method": "r²SCAN", "program": "dft", "energy_above_hull_meV_per_atom": 139, "magnetic_order": "none"}, "notes_on_the_results": {"notes": ["The free electrons' plasma energy is 7.75 eV (8.4 along a, 8.5 along b and 6.2 along c). The plasmon is given for light polarised along b, where the crystal conducts best. With the transitions between bands, the lowest plasmon lies at 12.97 eV, where that polarisation's ε₁ rises through zero and ε₂, with the free electrons' part, is 0.11.", "For light polarised along b, the ε₂ of the transitions between bands is already over 1 at 0.3 eV, the lowest energy that is looked at, so no onset is given. A clear window, in which it stays under 1 just above the plasmon, is looked for only where the plasmon lies under 5 eV.", "At 633 nm, by axis, ε is −34 + 18i along a, −33 + 17i along b and −2.9 + 37i along c. Depending on the polarisation, it reflects 86% along a, 86% along b and 64% along c, a contrast of 21 points by the unrounded values.", "The absorption of a small sphere of it in water has no strong, clear peak between 0.5 and 5 eV, but rises to 59 μm² per μm³ by 5 eV. The sphere's plasmon needs ε₁ near −3.5 and a small ε₂.", "From 1.83 eV to 1.88 eV, ε₁ is negative for one polarisation and positive for another. But to count as hyperbolic it has to be larger in size than ε₂ in both, and no such range is 0.05 eV wide. Within that stretch it comes nearest at 1.84 eV, where ε is −37 + 19i along a, −35 + 19i along b and 0.29 + 32i along c."]}, "run_times": {"this_property": ["r²SCAN single point with independent-particle optics (12 atoms, 240 k-points, 60-point k-mesh for the optics, 155 bands, k·p interpolation between the k-points): 3.2 min on 4 vCPUs (AMD EPYC)."]}}